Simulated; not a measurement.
{"film": "Ni", "face": "Ni(111)", "precursor": "NiCl2", "co_reactants": ["O2", "NH3"], "about": "A calculated cycle of thermal atomic layer deposition (ALD), in growth on one face of the film itself, so it says nothing of nucleation on another material. Its values are calculated, and use a measurement only where they say so. The precursor and the process may never have been tried, and volatility wasn't calculated. * marks an adsorbed species, (g) a gas and (s) a solid. Formulas show which atoms are joined, and no multiple bonds.", "caveat": "In rev-vdW-DF2's tests of this slab with Cl, CO and an adatom, a finer k-mesh than the energies' moved an energy of adsorption by up to 0.01 eV (0.8%), a wider cell (where the site was the same) by 0.007 eV (0.4%), and more held layers by 0.01 eV (0.6%), where the percentages are of those energies' mean size. r²SCAN+rVV10 makes the clean slab a stronger magnet than rev-vdW-DF2 does (0.81 μB an atom against 0.65), and can stand apart on it: counted from CH₄ and H₂, it puts a C atom 0.48 eV higher, against at most 0.13 on the pure metals without spin.", "series": ["Thermal ALD on Ni(111) with O2 and then NH3, in which the metal's precursor changes", "Thermal ALD on Ni(111) from NiCl2, in which the co-reactant changes", "Thermal ALD from NiCl2 and O2 and then NH3, in which the film or its face changes"], "conditions": "NiCl2 at 10 Pa for 2 s, then O2 at 100 Pa for 10 s, then NH3 at 100 Pa for 10 s, each followed by 5 s in vacuum. Single NiCl2 units are in equilibrium with larger molecules, which are taken to land as such units with no barrier.", "method": {"slab": "The slab was cut from the crystal at rev-vdW-DF2's lattice (a = 3.497 Å), and is 6.1 Å thick, with its lowest 50% of atoms held. It's a magnet in rev-vdW-DF2, with up to 0.7 μB on an atom, and the learned potentials that proposed its structures take no spin.", "dft": "Plane-wave PAW DFT in our DFT code. Each adsorbed fragment and each step was calculated alone on a slab about 11 to 14 Å wide. Learned potentials proposed poses and paths, and rev-vdW-DF2 gave the structures and the adsorbates' harmonic vibrations. r²SCAN+rVV10, optB88-vdW and RPBE are single points on those. optB88-vdW is close kin to rev-vdW-DF2, so their agreement shows little. RPBE has no dispersion, and can leave a molecule unbound on those structures, which acts as a false barrier to its landing, so its kinetics means little for bulky precursors.", "network": "The steps were listed by rule: the loss of each ligand, the scissions of small fragments, chosen transfers of H and of ligands, and the ways to volatile products. A step outside that list may be faster. A metal complex or silane that any of our cycles doses is taken only in the pose in which it lands, even where a step makes it on the face. Some have a form that is lower by 0.2 to about 2 eV, so such a step can be far too slow.", "rates": "Harmonic transition-state theory, on the adsorbates' own modes less a saddle's lowest, with those under 50 cm⁻¹ raised to that, and ideal gases with their full entropy. There's no tunnelling, and equivalent paths count once. Diffusion and a molecule's landing in its adsorbed state are assumed to have no barrier. An atom joins or leaves a solid, with no barrier, as a bare adatom. On a flat face a lone one usually lies well above the solid, so the last ligand may leave more easily at a real step or island. A metal atom can also do so with one of the face's O, as at a kink, and in a further run with one halogen. Either can give etching, which may or may not be real. Where DFT's layers of a compound film's own elements, or of Al or Zn, gather into islands, atoms also pass straight between those and the solids, which can speed etching as well as growth, though a step's values are a lone adatom's. Other atoms first have to leave theirs.", "simulation": "Our own mean-field rate equations, with 15 sites a nm² and nothing fitted to measurements, ran from the clean face for up to 100 cycles. Residues can go on building up for thousands, so even a growth that isn't marked as still changing may later fall, or stop. By-products never return, one with a metal, Si or B but no C or H leaves no faster than its vapour pressure in that functional allows (where it isn't also a reactant, and the calculated solids and 100 Pa of O2 can make it up; RPBE's is often many powers of ten above the others', and can give false etching), and the face keeps its structure. In a cycle, residues stay on top and block the face, and a solid that their chemical potentials favour is only noted. The precursor was also run by itself, on the steps that all its cycles on this face share, and once more with its metal's carbides, nitrides, oxides and phosphides free to grow and one atomic layer of the film within reach. Any carbon of its own can also become graphite, with no barrier, in a third such run, and in no other. In those three its own O, and its N except on a nitride, are crowded as its other fragments are. No other solid has a surface of its own, so the model can miss the growth of an oxide that ends a real window. The cycles ended sooner only where they repeated exactly, or were very slow to integrate. Any others are marked as still changing if their deposit varied by over 5% plus 0.005 atoms a nm² in the last 30, unless they swing. A swing's mean can depend on the time steps. Bare foreign adatoms that are under 1e-20 a site name no solid, unless the face also holds islands of them, or bare carbon chains.", "crowding": "A fragment's binding weakens as in DFT's layers of it, or of one with the same two or more atoms other than H, and steeply beyond the densest, which a small cell can make too sharp for a large ligand. Any other, and NH3, is raised by the layer's spreading pressure times its van der Waals footprint, and if it's volatile by at most its binding. Any attraction in DFT's layers is left out, unless single atoms gather into islands. A gas with a calculated vapour pressure counts as volatile above 1e-4 Pa, a sharp switch that can itself start or stop the growth. Only this cycle's own layers lend their curves, so another cycle on this face may crowd the same fragment differently. A molecule that may lie on top of the layer takes almost no room, so one that evaporates slowly can pile up past a layer. A metal complex's saddle is raised as its reactants are, and any other by the mean of its two sides. There are no hydrogen bonds between unlike species, so NH3 and H2O are hindered too much. In 5678 of our rev-vdW-DF2 calculations of a fragment or a saddle in a layer of another, made after this rule was chosen, the mean rise was 0.52 eV, and 0.80 eV by this rule, whose mean error was 0.50 eV (77% of the rises' mean size). 40% of those layers were of O, CO, Cl or F, and 75% on pure metals. A full layer can jam, since a step's products need their whole size in it, which can give a false lack of growth. Growth can be very sensitive to those sizes: making one residue 7% smaller cut one cycle's a hundredfold, and giving fragments that differ only in H their own sizes, in place of one, moved some onsets by over 200 K, in several functionals alike. The model also assumes that H crowds only H, that bare metal atoms crowd only each other, that a co-reactant's own O, N, halogen, Si, B, Al or Zn species crowd only each other (but for O beside a halide or oxide precursor), and that all the rest crowd each other. In DFT's layers those groups do crowd each other. The assumption stands in for a real layer's defects and for reactions on top of it, so the groups' amounts can add up to more than a real face holds. One further run has a single group."}, "checks_against_measurements": ["This model missed our pass mark against published processes (70% of each outcome right, and temperatures within 50 K, better than guessing their median and 75% in order). So did an earlier version, whose cases guided its changes. It ran at its own doses, on flat faces, and is fitted to no case, but wasn't built blind to any. Growth counted, self-limited or not, at any temperature that the paper tried, unless one foreign solid stayed favoured. The figures are rev-vdW-DF2's. Its new cases are too few for a pass. Of 6 processes that grew the metal, it grew it in 3, but all of those are just old cases with one more dose. In 6 that grew an oxide or a nitride, it grew no metal, but nothing else either. For 7 precursors, its temperatures of decomposition were a mean 219 K from the published ones (42% of the absolute temperature; +162 K with its sign), or 120 K (23%; +40 K) if their carbon can become graphite, against 85 K for guessing their median. Many of the published ones are only upper bounds, and one is disputed. On the old cases, which are no test of the changes, it grew the metal in 19 of the 24 that did (RPBE in 4, and rev-vdW-DF2 in 2 if every adsorbate crowds every other), and wrongly in 3 of the 11 that didn't. It was off by 78 K (16%; +58 K) in 18 lowest reported temperatures of growth, against 47 K for guessing, and by 267 K (50%; +255 K) in 8 of decomposition, or 126 K (24%; +37 K) with graphite, against 86 K. Temperatures outside 50 to 650 °C count as those ends, and without graphite 9 of the 15 precursors didn't decompose below 650 °C. Most of the processes that grew the metal burn the ligands of Ru, Rh or Ir, and none confirms the model's growth from a chloride, or of a silicide or an aluminide.", "The model also missed our pass mark on published processes for Co, Cu, Ni, Pt, W and four nitrides, with no silicide or aluminide among them. They were listed beforehand, but the model was then changed after runs on closely related cycles, and a few weren't calculated. In rev-vdW-DF2 it grew the metal in 13 of 15 that did (7 if every adsorbate crowds every other, and 4 in RPBE), though two of those were only a Cu precursor's own decomposition. The count stayed at 13 until more of nitrogen's steps were added, which made it 14, but that came after these results had been seen, so the gain is no test. It grew the metal in just 2 of 12 more that had been set aside as poorer tests. It grew a conducting nitride in 2 of 10 that did, and only from 450 °C. Of 28 that gave an oxide, another nitride or nothing, it wrongly grew the conductor in 11 (4 with that crowding), and nothing in 14. With O₂ or O₃ as the only co-reactant, all 12 processes of Co, Cu, Ni and W really gave oxides, but it gave the metal in 7. It was off by a mean 122 K (23% of the absolute temperature; +89 K with its sign) in 11 lowest reported temperatures of growth, most of all on the nitrides, against 79 K for guessing their median. In 11 temperatures of decomposition, many only bounds and none on Cu or Ni, it was off by 264 K (51%; +264 K), or 135 K (26%; +84 K) with graphite, against 66 K. Those figures count as 650 °C the 2 that didn't grow below that, and the 7 that didn't decompose (1 with graphite).", "Against the tabulated enthalpies of 26 whole reactions of 12 precursors (halides, carbonyls and RuO₄), for each molecule of precursor, the mean absolute error was 1.57 eV (47% of the mean size) in rev-vdW-DF2, 1.59 (47%) in r²SCAN+rVV10, 1.94 (57%) in optB88-vdW and 1.76 (52%) in RPBE. Every one was too far uphill in every method, so the methods' spread doesn't show this error. VASP repeated three of them in all but RPBE, and was a further 0.05 to 0.36 eV uphill (2% to 13% of the error). In rev-vdW-DF2, 93 differences between them of over 0.3 eV (5.1 on average) were 15% off, and 95% had the right sign. So rev-vdW-DF2 missed our pass mark (0.5 eV and 15%). For 3 that burn two precursors' ligands, the mean absolute error was 5.53 eV (8.9% of the mean size) in rev-vdW-DF2, 4.46 (7.1%) in r²SCAN+rVV10, 5.67 (9.1%) in optB88-vdW and 4.88 (7.8%) in RPBE. So rev-vdW-DF2 missed our pass mark (the same).", "Against 15 barriers of small molecules on Ru, Rh, Ir and NiAl, derived from measurements (three are those of functionals that match molecular beams, one of them RPBE), the mean absolute error was 0.41 eV (46% of the mean size) in rev-vdW-DF2, 0.50 (55%) in r²SCAN+rVV10, 0.35 (39%) in optB88-vdW and 0.16 (18%) in RPBE. On average rev-vdW-DF2 put the 7 from the gas 0.56 eV (77%) too low, the 5 splittings on the surface 0.29 eV (31%) too low and the 3 recombinations 0.28 eV (22%) too high. In rev-vdW-DF2, 29 differences between them of over 0.2 eV (0.87 on average) were 58% off, and 86% had the right sign. So rev-vdW-DF2 missed our pass mark (0.2 eV and 25%, with differences under 50% off and 85% right in sign). RPBE met it. Trends between faces are barely tested. No measured case had a halogen, a precursor or a large ligand, or was on Mo or a silicide.", "Against 9 binding energies of H, O and small molecules on Ru, Rh and Ir, derived from measurements, the mean absolute error was 0.33 eV (29% of the mean size) in rev-vdW-DF2, 0.49 (43%) in r²SCAN+rVV10, 0.33 (29%) in optB88-vdW and 0.29 (25%) in RPBE. In rev-vdW-DF2, all of them were too strong. RPBE's error is mostly that of NH₃ and two alkanes, which it binds too weakly or not at all. In rev-vdW-DF2, 7 differences between them of over 0.2 eV (0.61 on average) were 25% off, and 100% had the right sign. So rev-vdW-DF2 missed our pass mark (0.2 eV and 25%, with differences under 50% off and 85% right in sign). Trends between faces are barely tested. No measured case had a halogen, a precursor or a large ligand, or was on Mo or a compound."], "this_network": {"fragments": 24, "steps": {"with a saddle": 32, "with an estimated top": 3, "dropped, since a fragment of theirs falls apart by itself": 1, "left out for want of a value": 1}, "layers": 9, "left_out": ["NH3* + Cl* → NH2* + HCl*"]}, "how_steps_are_given": "Each functional's list is the reaction energy and the barrier (electronic, in eV), and log10 of the rate constant per second at 200, 300 and 400 °C. All are for the bare face, and count from reactants that lie apart, so crowding changes them. A rate is the constant times each reactant's coverage, and a landing's is for one site at its dose's pressure. The bonds and the prefactor are rev-vdW-DF2's, and the prefactor goes with the electronic barrier at 300 °C. The lists of fastest steps rank only scissions, chosen transfers and desorption, and not additions or most other reverse steps, which may be faster.", "cycle": {"simulation": "rev-vdW-DF2's at 325 °C", "outcome": "self-limited growth", "its last cycle's balance for each Ni atom, to two figures, without traces but with side reactions, which an endless supply of gas can make huge": "0.96 NiCl2(g) + 1.1 O2(g) + 59 NH3(g) → Ni(s) + Cl2(g) + 86 H2(g) + 29 N2(g) + 2.3 H2O(g)", "doubt": "For its gases to leave at 325 °C, the model's crowding has to weaken their binding: Cl2's by at least 2.4 eV. On a real face they may stay, or react in another way.", "route": "One closed route along that cycle's net flows, for one unit of Ni. Others run beside it, so its net reaction needn't be the balance. By rev-vdW-DF2's free energies, about 1e-3 Pa of each by-product would stop it, and the model lets none build up. On balance this route takes up no O2 and NH3.", "net": {"reaction": "NiCl2(g) → Ni(s) + Cl2(g)", "electronic energy, and free energy at 200, 300 and 400 °C with each gas at 1 bar, in eV": {"rev-vdW-DF2": [0.29, 0.48, 0.52, 0.56], "r²SCAN+rVV10": [0.85, 1.03, 1.07, 1.11], "optB88-vdW": [0.4, 0.59, 0.63, 0.67], "RPBE": [0.85, 1.04, 1.08, 1.12]}, "agreement": "The functionals agree on the sign at 300 °C, where they differ by up to 0.56 eV, or 68% of its mean size.", "by_other_methods": {"about": "Enthalpy at 298 K, partly from measurement. The gases and the solid's free atoms are in each method, in Gaussians, with rev-vdW-DF2's vibrations. The atoms condense by their elements' measured enthalpies of sublimation (CRC Handbook, 2000), and a compound forms from its elements in rev-vdW-DF2. It has no spin–orbit coupling, whose lowering of a heavy atom would put deposition further downhill. No rate or simulation uses it. Against the tabulated enthalpies of 12 reductions of gaseous halides and oxides by H₂, the mean absolute error was 0.46 eV (20% of the mean size) in ωB97M-V, 0.55 (23%) in ωB97M(2) and 0.35 (15%) in CCSD(T). So ωB97M-V missed our pass mark (0.5 eV and 15%). On the 26 reactions by which the slabs' methods were checked, the mean absolute error was 0.72 eV (21% of the mean size) in ωB97M-V, 0.85 (25%) in ωB97M(2) and 0.32 (9.4%) in CCSD(T). On the 3 that burn ligands, the mean absolute error was 1.68 eV (2.7% of the mean size) in ωB97M-V, 1.68 (2.7%) in ωB97M(2) and 0.32 (2.1%) in CCSD(T) (on the 1 that gave a value). No scored case had Rh or Ir. The double hybrid ωB97M(2) can break down on Ni and Co complexes: it gives 4.0 eV for Ni(CO)4 → Ni + 4 CO, over twice CCSD(T)'s 1.9. No scored case had Co.", "enthalpy_at_25_°C_eV": {"CCSD(T)": 0.78, "ωB97M-V": 0.69, "ωB97M(2)": 0.96}}}, "doses": [{"dose": "NiCl2", "sum": "NiCl2(g) → Ni(s) + 2 Cl*", "steps": [{"step": "NiCl2(g) → NiCl2*", "rev-vdW-DF2": [-3.18, 0.0, 3.4], "r²SCAN+rVV10": [0.0], "optB88-vdW": [-3.14, 0.0, 3.5], "RPBE": [-1.83, 0.0, 3.9]}, {"step": "NiCl2* → NiCl* + Cl*", "rev-vdW-DF2": [0.14, 0.32, 9.3, 9.8, 10.3], "r²SCAN+rVV10": [0.07, 0.27, 9.8, 10.3, 10.6], "optB88-vdW": [0.14, 0.32, 9.3, 9.9, 10.3], "RPBE": [0.12, 0.31, 9.4, 10.0, 10.4], "bonds_at_the_saddle": "Ni–Cl 2.81 Å", "log10_prefactor": 12.7}, {"step": "NiCl* → Ni* + Cl*", "rev-vdW-DF2": [0.01, 0.23, 9.9, 10.4, 10.7], "r²SCAN+rVV10": [-0.02, 0.14, 10.9, 11.2, 11.4], "optB88-vdW": [0.05, 0.28, 9.5, 10.0, 10.4], "RPBE": [0.12, 0.37, 8.5, 9.1, 9.6], "bonds_at_the_saddle": "Ni–Cl 2.77 Å", "log10_prefactor": 12.4}, {"step": "Ni* → Ni(s)", "reaction_energy_eV": {"rev-vdW-DF2": -1.17, "r²SCAN+rVV10": -1.26, "optB88-vdW": -1.11, "RPBE": -1.05}}]}, {"dose": "O2", "sum": "2 Cl* → Cl2(g)", "steps": [{"step": "2 Cl* → Cl2(g)", "note": "No minimum was found for Cl2*, whose pieces stand for it.", "rev-vdW-DF2": [4.49, 4.49, -31.2, -23.0, -17.3], "r²SCAN+rVV10": [5.29, 5.29, -39.7, -30.1, -23.3], "optB88-vdW": [4.47, 4.47, -31.0, -22.8, -17.1], "RPBE": [3.5, 3.5, -20.7, -14.3, -9.9], "log10_prefactor": 16.5}]}]}, "competing_reactions": {"fastest_steps_of_each_reactant_and_ligand": {"NiCl2*": [{"step": "NiCl2* → NiCl* + Cl*", "values": "as above"}, {"step": "NiCl2* + H* → NiCl* + HCl*", "note": "Its top is the highest of several saddles.", "rev-vdW-DF2": [1.83, 1.87, -5.4, -1.8, 0.7], "r²SCAN+rVV10": [2.04, 2.1, -7.9, -3.9, -1.1], "optB88-vdW": [1.77, 1.78, -4.5, -1.0, 1.4], "RPBE": [1.53, 1.53, -1.3, 1.8, 3.9], "bonds_at_the_saddle": "Ni–Cl 3.53 Å, Cl–H 1.30 Å", "log10_prefactor": 14.6}, {"step": "NiCl2* → NiCl2(g)", "rev-vdW-DF2": [3.18, 3.18, -16.5, -10.7, -6.7], "r²SCAN+rVV10": [-17.1, -11.3, -7.2], "optB88-vdW": [3.14, 3.14, -16.1, -10.4, -6.4], "RPBE": [1.83, 1.83, -2.2, 1.1, 3.3], "log10_prefactor": 17.2}], "O2*": [{"step": "O2* → 2 O*", "rev-vdW-DF2": [-3.28, 0.04, 12.4, 12.4, 12.5], "r²SCAN+rVV10": [-3.46, 0.01, 12.7, 12.7, 12.7], "optB88-vdW": [-3.27, 0.04, 12.3, 12.4, 12.4], "RPBE": [-3.09, 0.07, 12.0, 12.1, 12.2], "bonds_at_the_saddle": "O–O 1.51 Å", "log10_prefactor": 12.7}, {"step": "O2* → O2(g)", "rev-vdW-DF2": [1.67, 1.67, -0.8, 2.2, 4.2], "r²SCAN+rVV10": [1.82, 1.82, -2.5, 0.8, 3.1], "optB88-vdW": [1.73, 1.73, -1.4, 1.7], "RPBE": [0.91, 0.91, 7.3, 8.9, 10.0], "log10_prefactor": 16.9}], "NH3*": [{"step": "NH3* → NH3(g)", "rev-vdW-DF2": [0.98, 0.98, 5.8, 7.3, 8.4], "r²SCAN+rVV10": [1.05, 1.05, 5.0, 6.7, 7.9], "optB88-vdW": [0.99, 0.99, 5.7, 7.3, 8.4], "RPBE": [0.47, 0.47, 11.1, 11.8, 12.2], "log10_prefactor": 15.9}, {"step": "NH3* + N* → NH2* + NH*", "rev-vdW-DF2": [-0.27, 0.93, 3.7, 5.1, 6.2], "r²SCAN+rVV10": [-0.42, 0.9, 4.0, 5.3, 6.3], "optB88-vdW": [-0.25, 0.94, 3.6, 5.1, 6.1], "RPBE": [-0.13, 0.98, 3.1, 4.7, 5.7], "bonds_at_the_saddle": "N–H 1.16 Å, N–H 1.55 Å", "log10_prefactor": 13.3}, {"step": "NH3* + O* → NH2* + OH*", "rev-vdW-DF2": [0.24, 1.02, 3.0, 4.7, 5.9], "r²SCAN+rVV10": [-0.02, 0.79, 5.3, 6.7, 7.6], "optB88-vdW": [0.25, 1.0, 3.1, 4.8, 6.1], "RPBE": [0.4, 1.07, 2.4, 4.3, 5.6], "bonds_at_the_saddle": "N–H 2.39 Å, H–O 0.98 Å", "log10_prefactor": 13.6}, {"step": "NH3* → NH2* + H*", "rev-vdW-DF2": [0.02, 1.26, 0.5, 2.5, 4.0], "r²SCAN+rVV10": [-0.06, 1.28, 0.3, 2.4, 3.9], "optB88-vdW": [0.07, 1.32, -0.2, 2.0, 3.5], "RPBE": [0.22, 1.45, -1.5, 0.9, 2.6], "bonds_at_the_saddle": "N–H 1.50 Å", "log10_prefactor": 13.6}]}, "the_precursor_alone": {"about": "One dose and purge of the precursor on the clean face at 400 °C, in rev-vdW-DF2's simulation.", "gases_given_off_less_taken_up_per_nm2": {"NiCl2(g)": -6.2, "Cl2(g)": 2.3, "[NiCl2]2(g)": -0.019}, "left_on_each_nm2": {"Cl*": 7.7}, "doubt": "For its gases to leave at 400 °C, the model's crowding has to weaken their binding: Cl2's by at least 2.2 eV. On a real face they may stay, or react in another way.", "one_of_its_routes": "NiCl2(g) → Ni(s) + 2 Cl*", "steps": [{"step": "NiCl2(g) → NiCl2*", "values": "as above"}, {"step": "NiCl2* → NiCl* + Cl*", "values": "as above"}, {"step": "NiCl* → Ni* + Cl*", "values": "as above"}, {"step": "Ni* → Ni(s)", "values": "as above"}]}, "by_thermodynamics": {"about": "Each reactant's most favourable overall reaction by itself or with the film, whatever its rate, among the calculated solids and this network's gases, by rev-vdW-DF2's free energy at 300 °C.", "NiCl2": {"reaction": "NiCl2(g) → NiCl2(s)", "electronic energy, and free energy at 200, 300 and 400 °C with each gas at 1 bar, in eV": {"rev-vdW-DF2": [-2.03, -1.04, -0.84, -0.64], "r²SCAN+rVV10": [-2.61, -1.61, -1.41, -1.22], "optB88-vdW": [-2.18, -1.18, -0.99, -0.79], "RPBE": [-0.91, 0.09, 0.29, 0.48]}, "agreement": "The functionals disagree on the sign at 300 °C, where they differ by up to 1.70 eV, or 193% of its mean size."}, "O2": {"reaction": "2 Ni(s) + O2(g) → 2 NiO(s)", "electronic energy, and free energy at 200, 300 and 400 °C with each gas at 1 bar, in eV": {"rev-vdW-DF2": [-2.99, -2.14, -1.96, -1.79], "r²SCAN+rVV10": [-5.02, -4.16, -3.99, -3.82], "optB88-vdW": [-3.4, -2.54, -2.37, -2.2], "RPBE": [-2.08, -1.22, -1.05, -0.88]}, "agreement": "The functionals agree on the sign at 300 °C, where they differ by up to 2.94 eV, or 126% of its mean size."}, "NH3": {"reaction": "NH3(g) → 3/2 H2(g) + 1/2 N2(g)", "electronic energy, and free energy at 200, 300 and 400 °C with each gas at 1 bar, in eV": {"rev-vdW-DF2": [0.84, -0.01, -0.12, -0.24], "r²SCAN+rVV10": [0.99, 0.14, 0.03, -0.09], "optB88-vdW": [0.77, -0.08, -0.19, -0.31], "RPBE": [0.8, -0.05, -0.16, -0.28]}, "agreement": "The functionals disagree on the sign at 300 °C, where they differ by up to 0.22 eV, or 176% of its mean size."}}, "decomposition_in_the_gas": {"method": "Single points in Gaussian bases in our DFT code, on PBE0-D3(BJ) structures, for the single steps that a search with the learned potential OrbMol-v2 found likeliest. Saddles have transition-state theory's rates, and bonds that break without one a ceiling, from rejoining at every collision. The rates are for 10 Pa of the vapour in 100 Pa of N2, and are forward ones alone, so less is lost where the products rejoin. Surfaces, chains and routes of several steps aren't counted, and can be far faster. Against 5 measured rates of silanes' and aluminium alkyls' eliminations at high pressure, the rates were off by a mean factor of 18.1 in ωB97M-V, 19.8 in PBE0-D3(BJ) and 86.0 in r²SCAN-D4. As free-energy barriers, in ωB97M-V, 8 differences between them of over 0.2 eV (0.68 on average) were 29% off, and 100% had the right sign. So ωB97M-V missed our pass mark (tenfold, with differences under 50% off and 85% right in sign). No transition metal's rate was checked, nor the slowing at low pressure. These rates aren't in the simulation.", "NiCl2": {"fastest_at_400_°C": "NiCl2 → NiCl + Cl", "doubts": ["These are the rates of the route through single NiCl2 alone, and neither the vapour's rate nor a ceiling on it: at 300 °C it's mostly oligomers, which may decompose far faster by themselves."], "log10 of the calculated channels' forward rate per second at 200, 300 and 400 °C": {"ωB97M-V": [-29.8, -21.9, -16.8], "PBE0-D3(BJ)": [-31.4, -23.2, -17.9], "r²SCAN-D4": [-35.1, -26.2, -20.6], "ωB97M(2)": [-28.6, -20.9, -16.0], "CCSD(T)": [-32.5, -24.1, -18.7]}, "notes_on_the_results": {"doubts": ["The splitting of Ni2Cl4 isn't counted as decomposition. In ωB97M-V, under 0.1% of the formula units in 10 Pa are single NiCl2 at 100 °C, and 96.7% at 400 °C. The total lacks their reactions with each other, and the oligomers' own channels."]}}, "O2": {"fastest_at_400_°C": "O2 → 2 O", "log10 of a ceiling on the calculated channels' forward rate per second at 200, 300 and 400 °C": {"ωB97M-V": [-48.3, -38.7, -32.0], "PBE0-D3(BJ)": [-49.1, -39.4, -32.5], "r²SCAN-D4": [-51.4, -41.2, -34.1], "ωB97M(2)": [-47.9, -38.4, -31.7], "CCSD(T)": [-45.8, -36.6, -30.2]}}, "NH3": {"fastest_at_400_°C": "NH3 → NH2 + H", "log10 of a ceiling on the calculated channels' forward rate per second at 200, 300 and 400 °C": {"ωB97M-V": [-38.2, -29.6, -23.6], "PBE0-D3(BJ)": [-36.8, -28.6, -22.7], "r²SCAN-D4": [-36.3, -28.1, -22.3], "ωB97M(2)": [-38.4, -29.8, -23.8], "CCSD(T)": [-37.9, -29.4, -23.5]}}}}, "simulated_growth": {"about": "Simulated every 25 °C. Growth is the metal's atoms a nm² in the last cycle, and counts from 0.15. It's unlimited, as in chemical vapour deposition, if it's over 30 or if a dose of the precursor by itself still deposits over a quarter as much after 200 to 1,900 s of it, on the shared steps, which lack any traps or routes that this cycle's add. That deposit may then still be changing, by tenfold or more. What one reactant deposits otherwise is named at about that share, and etching is a net loss of the metal. Such rates assume an endless supply of gas. Self-limited growth needn't be saturated, since the cycle may clear the residues that stop a reactant by itself. A window is where growth is self-limited, the metal's share of the deposit is within 9 at.% of the film's, the precursor doesn't go on depositing with its residues, and no foreign solid is named. One is named only if it's favoured at the end of every dose (in unlimited growth, of the precursor's), among the elements and the incomplete set of compounds, nearly all binary, that were calculated. The face also has to hold over one atom a nm² of each of its foreign elements, even if only in whole ligands, so a solid may be favoured within a window too. Of several, the one that gains most for each of its atoms is named, though another may be more stable. All four functionals put every checked deposition from a halide, a carbonyl or RuO4 too far uphill, by about half of its enthalpy's mean size, so a lack of growth, or etching, may be false even where they agree.", "doubt": "For this halide the functionals may err downhill. rev-vdW-DF2's enthalpy of NiCl2(g) → Ni(s) + Cl2(g) at 25 °C is 0.29 eV, 63% under CCSD(T)'s 0.78 (which uses the metal's measured sublimation), and optB88-vdW's is near it. So their growth, above all by the precursor alone, may be false or begin too cold. With no Hubbard U, rev-vdW-DF2 forms NiO from its elements with a static energy of -1.50 eV, 40% less in size than r²SCAN+rVV10's -2.51, so it may miss an oxide. NiO leaves as fast as its vapour pressure in the model allows at 550 to 650 °C in RPBE. That rate is an upper bound, and the pressure can be several powers of ten off, so any etching, onset or end of growth there is unsure. In rev-vdW-DF2 NiCl2's dose is over 10,000 times its vapour pressure at 50 to 275 °C, so it would probably just condense there. The model doesn't let it, so any growth there may be false. Near or below the simulated amounts of N* and O*, DFT's layers rebuild the face or react, so their saturation is unsure, and a real face may go on reacting. Whether rev-vdW-DF2 has a window rests on which adsorbates are assumed to crowd each other.", "rev-vdW-DF2": {"°C": [100, 150, 200, 250, 300, 350, 400], "Ni in a cycle": [0, 0.0079, 0.48, 1.9, 2.1, 2.1], "Ni from the precursor alone": [0.02, 0, 0, 0, 0.053, 0.41, 2.3], "at_175_°C_where_the_cycles_give_no_growth": {"left_on_each_nm2": {"N*": 9.4, "O*": 9.2}, "most_limiting_step": "2 N* → N2*, in the dose and purge of NH3. Its barrier on the bare face is 1.95 eV. Made ten times faster both ways, it raises the growth a few cycles later from 0.11 to 0.4, the most of 13 tried that pile up no residue. Over the last 20 of 200 more cycles the mean growth is 0.4 with that haste, and 0.11 without."}}, "r²SCAN+rVV10": {"outcomes": {"50 to 150 °C": "no growth of Ni, with solid NiO favoured", "175 °C": "self-limited growth, with solid NiO favoured", "200 °C": "self-limited growth, with solid Ni3N (which is unstable to its elements at 300 °C, and so stands for an impure film) favoured", "225 to 650 °C": "self-limited growth"}, "°C": [100, 150, 200, 250, 300, 350, 400], "Ni in a cycle": [0, 0, 2.3, 2.4, 3.7, 4.4, 4.1], "Ni from the precursor alone": [0.013, 0, 0, 0, 0, 0, 0], "at_150_°C_where_the_cycles_give_no_growth": {"left_on_each_nm2": {"O*": 9.5, "N*": 8.7, "NH*": 0.74}, "most_limiting_step": "NH3* + O* → NH2* + OH*, in the dose and purge of NH3. Its barrier on the bare face is 0.79 eV. Made ten times faster both ways, it raises the growth a few cycles later from 0.0002 to 0.95, the most of 20 tried that pile up no residue. Over the last 20 of 200 more cycles the mean growth is 0.95 with that haste, and 0.0002 without."}}, "optB88-vdW": {"outcomes": {"50 to 175 °C": "no growth of Ni, with solid NiO favoured", "200 °C": "self-limited growth, with solid NiO favoured", "225 to 275 °C": "self-limited growth, with solid Ni3N (which is unstable to its elements at 300 °C, and so stands for an impure film) favoured", "300 to 375 °C": "self-limited growth", "400 to 525 °C": "unlimited growth, with solid NiO favoured", "550 to 650 °C": "unlimited growth"}, "°C": [100, 150, 200, 250, 300, 350, 400], "Ni in a cycle": [0, 0, 0.29, 1.7, 2.1, 2.0, 2.5], "Ni from the precursor alone": [0.017, 0, 0, 0, 0.028, 0.22, 1.1], "at_175_°C_where_the_cycles_give_no_growth": {"left_on_each_nm2": {"N*": 9.5, "O*": 9.3}, "most_limiting_step": "2 N* → N2*, in the dose and purge of NH3. Its barrier on the bare face is 1.96 eV. Made ten times faster both ways, it raises the growth a few cycles later from 0.064 to 0.19, the most of 15 tried that pile up no residue. Over the last 20 of 200 more cycles the mean growth is 0.19 with that haste, and 0.064 without."}}, "RPBE": {"outcomes": {"50 to 200 °C": "no growth of Ni, with solid NiO favoured", "225 to 575 °C": "no growth of Ni", "600 to 650 °C": "etching"}, "°C": [100, 150, 200, 250, 300, 350, 400], "Ni in a cycle": [0, 0, 0, 0, 0, 0, 0.011], "Ni from the precursor alone": [0, 0, 0, 0, 0, 0, 0], "at_400_°C_where_the_cycles_give_no_growth": {"left_on_each_nm2": {"O*": 4.7, "N*": 1.1}, "most_limiting_step": "2 OH* → H2O* + O*, in the dose and purge of NH3. Its barrier on the bare face is 0.44 eV. Made ten times faster both ways, it raises the growth a few cycles later from 0.011 to 0.023, the most of 18 tried that pile up no residue. Over the last 20 of 200 more cycles the mean growth is 0.023 with that haste, and 0.011 without."}}, "rev-vdW-DF2, if every adsorbate crowds every other": {"50 to 300 °C": "no growth of Ni, with solid NiO favoured", "325 °C": "no growth of Ni", "350 to 475 °C": "unlimited growth, with solid NiO favoured", "500 to 650 °C": "unlimited growth"}, "rev-vdW-DF2, if a metal atom can join or leave the film with one halogen, as at a kink": {"50 to 125 °C": "no growth of Ni, with solid NiO favoured", "150 to 175 °C": "no growth of Ni, with solid Ni3N (which is unstable to its elements at 300 °C, and so stands for an impure film) favoured", "200 to 250 °C": "self-limited growth, with solid Ni3N (which is unstable to its elements at 300 °C, and so stands for an impure film) favoured", "275 to 300 °C": "self-limited growth", "325 to 475 °C": "unlimited growth, with solid NiO favoured", "500 to 650 °C": "unlimited growth"}}, "one_simulated_cycle": {"about": "Cycle 4 of rev-vdW-DF2's simulation at 325 °C, on each nm². Only the largest amounts are given.", "doses": [{"dose": "NiCl2", "gases_given_off_less_taken_up": {"NiCl2(g)": -2.0, "Cl2(g)": 0.091, "[NiCl2]2(g)": -0.045, "N2(g)": 0.044}, "left_after_its_purge": {"O*": 4.7, "N*": 4.6, "Cl*": 4.0}}, {"dose": "O2", "gases_given_off_less_taken_up": {"O2(g)": -2.4, "Cl2(g)": 2.0, "N2(g)": 0.087}, "left_after_its_purge": {"O*": 9.5, "N*": 4.4}}, {"dose": "NH3", "gases_given_off_less_taken_up": {"H2(g)": 180, "NH3(g)": -120, "N2(g)": 61, "H2O(g)": 4.7}, "left_after_its_purge": {"O*": 4.7, "N*": 4.7}}]}, "simulated_window_up_to_400_°C": {"rev-vdW-DF2": "275 to 350 °C", "r²SCAN+rVV10": "225 to 400 °C", "optB88-vdW": "300 to 375 °C", "RPBE": "none", "agreement": "The functionals disagree on whether there is one.", "rev-vdW-DF2, if every adsorbate crowds every other": "none", "rev-vdW-DF2, if the steps whose tops weren't found have no barrier": "275 to 350 °C", "rev-vdW-DF2, if a metal atom can join or leave the film with one halogen, as at a kink": "275 to 300 °C", "caveat": "Within rev-vdW-DF2's window, a long dose of the precursor by itself favours solid NiCl2. So it would condense at this pressure.", "solids_within_a_cycle": "At 325 °C rev-vdW-DF2 favours solid NiO after NiCl2, by 0.10 eV an atom; and NiO after O2, by 0.39 eV an atom; and Ni3N (which is unstable to its elements at 300 °C, and so stands for an impure film) after NH3, by 0.06 eV an atom. The model keeps such atoms on top, for another dose to remove, so a real film may be less pure, or that solid.", "self-limited growth, without the window's other conditions": {"rev-vdW-DF2": "200 to 350 °C", "r²SCAN+rVV10": "175 to 400 °C", "optB88-vdW": "200 to 375 °C", "RPBE": "none"}}}